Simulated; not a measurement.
{"formula": "CuInAl4Se8", "space_group": "C2", "property": "spin–orbit splittings at the band edges", "method": {"name": "r²SCAN with spin–orbit coupling", "program": "dft", "known_error": "In our tests on 11 semiconductors with no atom heavier than tellurium, r²SCAN's split-off energies were typically 5% under the measured ones (in Carrier and Wei, arXiv:cond-mat/0403409), while its gaps are usually too narrow, and its spin splittings have had only one test against measurement (Sakano et al., arXiv:1205.3005)."}, "notes": ["The bands, and so the gap, were made self-consistent with spin–orbit coupling, with no atom moved.", "The remaining notes are on the crystal's structure and ground state.", "r²SCAN puts Cu's and Ag's filled d levels too high, so such a compound's gap is typically 0.6 to 1.1 eV too narrow, and can close."], "caution": "Some of these results are doubtful; see the notes after them.", "structure": {"cell": {"a": 7.99, "b": 10.883, "c": 7.978, "beta": 90.19}, "sites": [["Cu", "2a", 0, 0, 0], ["In", "2b", 0, 0.5038, 0.5], ["Al", "2a", 0, 0.5122, 0], ["Al", "2b", 0, 0.9911, 0.5], ["Al", "4c", 0.2408, 0.7522, 0.2392], ["Se", "4c", 0.0049, 0.3655, 0.233], ["Se", "4c", 0.0053, 0.8722, 0.7486], ["Se", "4c", 0.2315, 0.139, 0.4965], ["Se", "4c", 0.2495, 0.6289, 0.9953]], "relaxed_in": "r²SCAN", "starting_structure": "a guess, made by putting other elements into another crystal's structure, and relaxing or resizing it with learned potentials"}, "values": {"r²SCAN_gap_without_the_coupling_eV": 0.96, "r²SCAN_gap_with_the_coupling_eV": 0.94, "valence_top_at": "Γ", "conduction_bottom_at": "Γ", "valence_spin_splitting_meV": 0, "valence_spin_splitting_coefficient_α_eV_Å": 0.13, "conduction_spin_splitting_meV": 0, "conduction_spin_splitting_coefficient_α_eV_Å": 0.13}, "ground_state": {"method": "r²SCAN", "program": "dft", "energy_above_hull_meV_per_atom": 0, "magnetic_order": "none"}, "notes_on_the_results": {"notes": ["r²SCAN's gap with the coupling, 0.94 eV, is well under HSE06's with spin–orbit coupling, 1.72, which can make the spin splittings many times too large.", "Without the coupling, the valence edge at Γ has three levels within 46 meV. With it, the second pair of levels there lies 24 meV lower than the first, and the third 69 meV lower. The closest fit to one threefold level has a split-off energy of 46 meV. That doesn't count as a value, since unrelated levels can fit so small an energy by chance.", "Without the coupling, the conduction edge isn't a threefold level that lies clear of the other bands, so it gets no split-off energy.", "Spins at the valence edge: the band's two branches lie within 1 meV of each other. Near Γ they part by 2αk, with a linear coefficient α of 0.13 eV Å roughly along [3 0 1] and next to nothing across it. The spins keep mostly to one axis, roughly along [1 0 −3]. Their component along it makes up 100% of their squared length, with each direction of k weighted by its splitting squared. Rashba's pattern makes up 44% of the spins' squared length, with the same weights.", "Spins at the conduction edge: the band's two branches lie within 1 meV of each other. Near Γ they part by 2αk, with a linear coefficient α of 0.13 eV Å along [0 0 1] and next to nothing across it. The spins keep mostly to one axis, along [1 0 0]. Their component along it makes up 99% of their squared length, with each direction of k weighted by its splitting squared. Rashba's pattern makes up 51% of the spins' squared length, with the same weights."]}, "run_times": {"this_property": ["r²SCAN+SOC single point with band energies (14 atoms, 48 k-points, with a search for the band edges over many further k-points): 98 s on 16 vCPUs (AMD EPYC)."]}}